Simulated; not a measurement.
{"formula": "C6H2N14O4", "space_group": "P2_1/c", "property": "refractive index and optical absorption", "method": {"name": "r²SCAN+rVV10 by independent particles, moved to HSE06's gap, without excitons, local fields, phonons or spin–orbit coupling", "program": "dft", "known_error": "In our tests on three crystals of molecules or rare-gas atoms the refractive index was 6 to 9% too high, partly because their relaxed cells are denser than the measured ones."}, "notes": ["Local fields, which are strong in a molecule or a molecular ion, would lower the index most along its bonds, and can halve the birefringence, though they hardly changed a carbonate's.", "The onsets rest on HSE06's gap, which is too narrow in such crystals, and leave out excitons, which lower a real edge and so take back much of that error, or reverse it. In our two tests, that gap lay 0.3 and 0.4 eV above the measured edge of absorption.", "The remaining notes are on the crystal's structure and ground state.", "In a crystal of molecules, the gap in r²SCAN+rVV10 was typically 35 to 45% narrower than by G₀W₀ in our tests."], "values": {"refractive_index_at_long_wavelengths": 1.85, "electronic_permittivity": 3.41, "refractive_index_at_589_nm": 1.92, "refractive_index_at_589_nm_by_polarisation": {"at 39° from a": 1.74, "along b": 1.89, "at 27° from c": 2.12}, "birefringence_at_long_wavelengths": 0.338, "birefringence_at_589_nm": 0.376, "abbe_number": 13, "onset_of_direct_absorption_at_1_per_μm_eV": 3.5, "onset_above_band_gap_eV": 0.13, "onset_of_direct_absorption_at_10_per_μm_eV": 3.57, "direct_absorption_at_589_nm_per_μm": 0, "efficiency_of_an_ideal_solar_cell_0.5_μm_thick_by_direct_absorption_percent": 1.2}, "structure": {"cell": {"a": 5.019, "b": 9.704, "c": 12.215, "beta": 102.49}, "sites": [["C", "4e", -0.0063, 0.049, 0.4582], ["C", "4e", 0.1804, 0.6515, 0.0158], ["C", "4e", 0.2082, 0.0578, 0.2902], ["H", "4e", 0.4241, 0.6314, 0.3662], ["O", "4e", 0.1347, 0.6907, 0.6452], ["O", "4e", 0.4242, 0.6481, 0.5399], ["N", "4e", 0.0219, 0.1053, 0.2025], ["N", "4e", 0.1523, 0.4983, 0.8881], ["N", "4e", 0.163, 0.1414, 0.1282], ["N", "4e", 0.2528, 0.7198, 0.5705], ["N", "4e", 0.2687, 0.62, 0.9246], ["N", "4e", 0.419, 0.114, 0.1733], ["N", "4e", 0.4608, 0.0616, 0.2745]], "relaxed_in": "r²SCAN+rVV10", "starting_structure": "a measured one from the Crystallography Open Database"}, "ground_state": {"method": "r²SCAN+rVV10", "program": "dft", "energy_above_hull_meV_per_atom": 616, "magnetic_order": "none"}, "notes_on_the_results": {"notes": ["Every transition is moved up by 0.87 eV, which makes the least direct gap 3.50 eV, as in HSE06. The band gap in HSE06 is 3.37 eV, and without phonons nothing is absorbed between the two.", "The transition across r²SCAN+rVV10's least direct gap, at Γ, is weak: its Kane energy 2|p|²/m is 0.58 eV, as a mean over polarisations. The first transition at that point whose mean Kane energy is 1 eV or more lies 2.09 eV higher. But absorption is strong just above that gap, so the transition across the least direct gap doesn't describe the edge.", "Some polarisation reaches 1 per μm at 3.50 eV, and at 3.65 eV all of them do, a spread of 0.15 eV. The first polarisation lies along b and the last at 6° from a, 90° apart.", "Up to 11 eV, the mean ε₂, smoothed by 0.1 eV, has 7 peaks, of which the lowest in energy and the most prominent are 5.4 at 3.7 eV, 4.6 at 5.5 eV, 2.9 at 6.1 eV and 3.1 at 7.7 eV."]}, "run_times": {"this_property": ["HSE06 single point with band energies (52 atoms, 20 k-points, bands at 6 k-points): 56 s on 32 vCPUs (Intel Xeon).", "r²SCAN+rVV10 single point with independent-particle optics (52 atoms, 36 k-points, 255 bands, k·p interpolation between the k-points): 24 s on 16 vCPUs (AMD EPYC).", "r²SCAN+rVV10 single point with independent-particle optics (52 atoms, 36 k-points, 1 k-point for the optics, 76 empty bands): 20 s on 16 vCPUs (AMD EPYC).", "Together these used 42 vCPU-minutes."]}}